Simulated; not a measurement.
{"formula": "Rb2AcUS4", "space_group": "P2/m", "property": "refractive index and optical absorption", "method": {"name": "r²SCAN+rVV10 by independent particles, moved to HSE06's gap, without excitons, local fields, phonons or spin–orbit coupling", "program": "dft", "known_error": "In our test on PbTe, whose gap spin–orbit coupling nearly closes, this method falsely made it a solar cell of 28% efficiency."}, "notes": ["Spin–orbit coupling, which is left out, splits a partly filled f shell, and may change the gap and this spectrum markedly.", "The onsets share the error of HSE06's gap. We have no test on such magnets, and in our tests on four magnetic dioxides of actinides HSE06 missed the measured gap by 0.3 eV on average.", "The remaining notes are on the crystal's structure and ground state.", "A partly filled 5f shell has several states in r²SCAN, and a calculation can end in one that is up to 0.1 eV per atom above the lowest, with another gap and another ranking of the magnetic orders.", "The ground state's moments on uranium are the spins alone, without the orbital moments that spin–orbit coupling brings. The real moments on uranium, and their order, may be quite different, or they may vanish.", "r²SCAN puts the filled 5f levels of uranium too high and the empty ones too low, so the real gap may be much wider than r²SCAN's.", "With spin–orbit coupling a gap in r²SCAN+rVV10 is usually too narrow, so it needn't be nearer the real one than the gap without.", "r²SCAN+rVV10 can choose the wrong magnetic order, or give one to a crystal that really has none."], "caution": "Some of these results are doubtful; see the notes after them.", "structure": {"cell": {"a": 7.467, "b": 4.307, "c": 8.02, "beta": 108.08}, "sites": [["Rb", "1a", 0, 0, 0], ["Rb", "1e", 0.5, 0.5, 0], ["Ac", "1f", 0, 0.5, 0.5], ["U", "1g", 0.5, 0, 0.5], ["S", "2m", 0.2475, 0, 0.7055], ["S", "2n", 0.2792, 0.5, 0.3012]], "relaxed_in": "r²SCAN+rVV10", "starting_structure": "a calculated one from the Alexandria database"}, "values": {"refractive_index_at_long_wavelengths": 2.37, "electronic_permittivity": 5.63, "refractive_index_at_589_nm": 1.97, "refractive_index_at_589_nm_by_polarisation": {"along b": 1.88, "at 3° from a": 1.98, "nearly perpendicular to the ab plane": 2.08}, "birefringence_at_long_wavelengths": 0.469, "birefringence_at_589_nm": 0.208, "abbe_number": null, "onset_of_direct_absorption_at_1_per_μm_eV": 1.0, "onset_above_band_gap_eV": 0.0, "onset_of_direct_absorption_at_10_per_μm_eV": 1.49, "direct_absorption_at_589_nm_per_μm": 6.9, "efficiency_of_an_ideal_solar_cell_0.5_μm_thick_by_direct_absorption_percent": 31.0}, "ground_state": {"method": "r²SCAN+rVV10", "program": "dft", "energy_above_hull_meV_per_atom": 13, "magnetic_order": "ferromagnetic", "kind_of_order_is_decided_in_this_method": false}, "notes_on_the_results": {"notes": ["Spin–orbit coupling takes much of r²SCAN+rVV10's gap, so this spectrum, which lacks it, may be far from the real one.", "Every transition is moved up by 0.81 eV, which makes the least direct gap 1.00 eV, as in HSE06. That is also its band gap.", "The transition across r²SCAN+rVV10's least direct gap, at Γ, is weak: its Kane energy 2|p|²/m is 0.20 eV, as a mean over polarisations. The first transition at that point whose mean Kane energy is 1 eV or more lies 3.03 eV higher.", "Some polarisation reaches 1 per μm at 1.00 eV, and at 1.30 eV all of them do, a spread of 0.30 eV. The first polarisation lies along b and the last nearly perpendicular to the ab plane, 90° apart.", "Up to 8 eV, the mean ε₂, smoothed by 0.1 eV, has a peak of 3.0 at 1.5 eV.", "Light of 589 nm lies above the direct gap, so the index there is the real part of a complex one, which we haven't tested and which can change fast with the wavelength. The mean index rises by 0.0055 from 656 to 486 nm, for an Abbe number of 177.1, which doesn't count, since the crystal absorbs at or near those wavelengths.", "Sunlight (AM1.5G) offers 48.2 mA/cm² above the band gap of 1.00 eV, of which a film 500 nm thick on a mirror, with no reflection at its front, absorbs 47.3. With only the radiative loss of a perfect absorber with that gap, a film's efficiency would be 31.0%. That is as uncertain as the absorption near the edge.", "The shift exceeds the gap that it corrects, so the strength of the absorption near the edge is uncertain. Where that absorption is strong, the index is uncertain too, even at long wavelengths. In a magnet one shift for all transitions is crude, and those within an ion's own shell, which colour many such crystals, are missing. With uranium, spin–orbit coupling could lower the edge by anything from almost nothing to about 1.2 eV, and no value from this spectrum is corrected for that. If p, d or f levels of uranium form a band edge, spin–orbit coupling mixes them, which can brighten a weak or forbidden transition, though not one that parity forbids, and can shrink the spread between polarisations. r²SCAN+rVV10 misplaces the f levels of uranium, so the transitions from or to them are unreliable.", "The remaining notes are on the crystal's structure and ground state.", "The magnetic order is undecided, since the lowest states are too close to rank with confidence.", "The gap depends on the order: in r²SCAN+rVV10 and on the same k-points, another state, with opposed spins and no net moment, has a gap that is 0.07 eV wider."]}, "run_times": {"this_property": ["HSE06 single point with band energies, 2 runs (8 atoms, 45 k-points, bands at 8 k-points, spin-polarised): 7.6 to 16 min each on 16 vCPUs (Intel Xeon).", "PBEsol+U single point, 2 runs (8 atoms, 12 k-points, spin-polarised): 11 s to 1.7 min each on 4 vCPUs (Intel Xeon).", "PBEsol+U search for the lowest filling of the orbitals (8 atoms, 12 k-points, spin-polarised, light settings): 1.7 min on 4 vCPUs (Intel Xeon).", "r²SCAN+rVV10 single point with independent-particle optics, 2 runs (8 atoms, 160 k-points, spin-polarised): 5.2 min (1 k-point for the optics, 36 empty bands) and 22 min (68 empty bands, k·p interpolation between the k-points) on 16 vCPUs (Intel Xeon).", "Together these used 14 vCPU-hours."]}}